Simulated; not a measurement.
{"material": "amorphous SiO₂/largely crystalline HfO₂ with an oxide layer of 75% Ce and 25% Dy", "family": "dipole layers between amorphous silica and largely crystalline hafnia", "design": {"dopant": "Ce", "codopant": "Dy", "share": 25}, "added_cations_1e14_per_cm2": {"Ce": 5.44, "Dy": 1.81}, "method": "Learned potentials made this structure. NEP89 quenched the two films, and PET-MAD relaxed them, and then, with every mass set to 25 u, melted the middle of the stack at 5000 K, held it at 3200 K for 4.5 ps, cooled it to 1400 K in 9 ps and then to 100 K, and relaxed it. r²SCAN in our DFT code at 500 eV (PAW, Γ point, dipole correction) then relaxed it for up to 12 steps, towards 0.12 eV/Å. Atoms tagged 0 stayed where the potentials put them, and those tagged 2 moved as one body. The undoped stacks' and crystalline oxides' values were calculated beforehand in our DFT code, with the same PAW files. A threshold shift is the vacuum step of a blank, which is the same stack with a layer of HfO₂, less this stack's. The learned potential is poor for open 4f shells, so it melted Y in place of Dy, and only the DFT relaxation tells the two apart. There Dy is trivalent, with its 4f electrons held in the core, so their levels are left out of the gap.", "check_against_measurements": "This method missed its check: for six elements, differences between mean shifts were 0.32 V off, where 0.25 was allowed and predicting no change gives 0.44. That supports a large change's direction, and not its size. The other quantities are unchecked. No measured shift was compared for Ce. Measured with Dy alone, in other stacks: about −0.25 V from a 1 nm cap, of which an unknown share reached the interface (Van Elshocht et al., Journal of Vacuum Science and Technology B 27, 209, 2009).", "limits": "There is no silicon channel, gate metal or fixed charge, and the layer was put at the interface by hand. The potentials have no explicit long-range electrostatics. PET-MAD's energies favour large dipoles more than r²SCAN's do, so it probably exaggerates differences between layers. The slab's free faces can set its gap. The melt's height is fixed by an assumed volume for each oxide, which the added thickness mostly repeats.", "note": "This is one small glass. Its step scatters from glass to glass by 0.6 to 1.2 V, depending on the layer, so only the mean of many is a prediction. A state's shares are as our DFT code divides it among the atoms, and another division would give other shares.", "caution": "Some of these results are doubtful; see the notes after them.", "zero_of_the_shifts": "The blank only adds HfO₂ to HfO₂, which should shift nothing, yet its vacuum step lies 0.26 ± 0.05 V from that of the stack with no layer, for an unknown cause. So the zero of these shifts is unsure by about that much, and those from the blank were mostly more negative than the measured ones.", "threshold_shift_of_all_cells_V": {"mean": -0.391, "standard_error": 0.057, "cells": 126, "mean_from_the_stack_with_no_layer": -0.13}, "r2SCAN": {"vacuum_step_hafnia_less_silica_eV": -0.338, "slab_gap_eV": 1.241, "highest_filled_state_shares": {"O": 0.94, "Si": 0.0, "Hf": 0.04, "Ce": 0.02, "Dy": 0.0}, "lowest_empty_state_shares": {"O": 0.03, "Si": 0.0, "Hf": 0.0, "Ce": 0.96, "Dy": 0.0}, "threshold_shift_V": -1.585, "largest_force_left_eV_per_angstrom": 0.368, "dopants": {"Ce": {"effective_coordination_number": 4.5, "oxygen_bond_angstrom": 2.18, "share_of_its_oxygens_on_Si": 0.41, "share_of_its_oxygens_on_Hf": 0.7}, "Dy": {"effective_coordination_number": 5.38, "oxygen_bond_angstrom": 2.311, "share_of_its_oxygens_on_Si": 0.7, "share_of_its_oxygens_on_Hf": 0.3}}, "Si_O_Si_bridges": 37, "oxygens_on_one_Si": 22, "O_O_bonds": 0}, "structure_from_the_learned_potentials": {"cell_angstrom": [10.5, 10.5, 29.0], "elements": "O O O O O Si O Si O O O O Si O Si O Si O Si O O O O Si O Si Si Si O Si O O O Si O Si Si O Si Si O O Si O O Si O Si O O O O O O O Si Si O O O O Si O O O O O O Si O O Si O O O O Hf O Hf Hf Hf Hf O O O O O O O Hf O O O O O O Hf O Hf Hf O O O O O O Hf O O O O Hf O Hf O O O Hf O Hf O O O O Hf O O O O O Hf Hf Hf O O Hf Hf O O Hf O Hf Hf Hf O O O Ce Ce O O O Ce O O O Dy Dy Ce O O O O Ce O Ce O", "tags": "11101000101010011001111111101001000111111101001000110011101000000100001011211122222121222121112122121111212211212121222222112212221211111211211211111111111111111111111", "positions_angstrom": [[4.228, 1.994, 10.08], [2.473, 7.708, 9.742], [4.063, 9.368, 13.757], [7.817, 4.798, 7.859], [1.524, 7.396, 12.302], [1.522, 1.25, 6.108], [5.402, 3.393, 7.602], [4.64, 0.647, 6.24], [6.197, 9.353, 15.169], [2.52, 8.545, 5.288], [10.247, 3.922, 12.067], [1.077, 5.396, 6.589], [4.356, 0.575, 9.338], [9.558, 6.74, 7.82], [8.636, 4.002, 6.703], [9.431, 4.91, 9.817], [2.232, 6.707, 11.007], [3.071, 0.876, 5.994], [10.462, 2.067, 8.462], [7.988, 4.209, 14.591], [3.56, 6.026, 11.694], [3.869, 4.393, 14.96], [1.838, 2.764, 16.413], [7.245, 6.656, 11.306], [9.453, 0.942, 8.967], [9.659, 10.095, 15.932], [8.15, 1.163, 12.557], [1.106, 8.886, 6.006], [8.53, 6.434, 12.258], [4.436, 5.568, 5.607], [0.708, 10.421, 5.546], [1.362, 5.426, 10.452], [4.964, 9.688, 5.606], [10.241, 6.297, 6.401], [1.336, 2.779, 5.503], [6.878, 0.3, 15.37], [2.855, 10.401, 14.123], [6.51, 5.203, 11.641], [0.377, 2.196, 16.826], [6.619, 9.508, 10.706], [2.447, 6.464, 15.842], [4.956, 6.902, 14.607], [2.011, 4.146, 6.135], [5.178, 10.11, 10.355], [1.316, 8.785, 7.632], [4.153, 4.334, 8.087], [1.066, 4.557, 14.612], [5.995, 3.208, 6.078], [0.04, 7.7, 5.623], [4.352, 5.691, 7.228], [7.697, 6.759, 9.697], [5.568, 6.027, 20.247], [7.597, 3.036, 5.972], [9.241, 5.176, 5.734], [2.942, 10.252, 9.12], [0.231, 4.287, 10.54], [4.84, 8.503, 14.919], [9.753, 3.099, 7.444], [7.537, 10.487, 11.609], [5.626, 4.54, 5.213], [3.855, 8.33, 7.527], [4.02, 8.399, 5.898], [4.667, 7.1, 5.161], [5.421, 1.825, 5.474], [1.115, 1.322, 7.654], [7.376, 9.362, 9.277], [2.792, 3.655, 7.488], [5.012, 0.698, 7.824], [2.661, 8.774, 8.55], [3.067, 4.83, 5.093], [4.008, 8.419, 16.307], [8.626, 5.834, 8.789], [7.603, 4.497, 18.665], [3.94, 1.569, 17.819], [2.153, 2.1, 23.905], [5.98, 1.55, 15.893], [7.209, 6.433, 19.143], [7.486, 1.892, 18.349], [7.402, 8.497, 23.478], [2.151, 5.911, 22.383], [0.402, 8.498, 23.481], [0.403, 3.247, 23.48], [7.403, 7.024, 22.09], [8.104, 8.281, 18.972], [0.402, 9.749, 21.896], [9.154, 2.992, 20.459], [0.403, 1.776, 22.091], [5.653, 7.352, 23.904], [0.403, 4.499, 21.898], [4.085, 2.609, 16.174], [9.15, 9.791, 23.852], [10.404, 1.094, 15.713], [1.359, 8.18, 19.953], [2.196, 5.858, 20.354], [9.151, 2.1, 23.904], [5.298, 9.154, 19.279], [3.903, 8.497, 23.482], [7.401, 1.775, 22.09], [3.935, 1.74, 19.71], [5.652, 5.911, 22.382], [9.118, 6.143, 20.22], [2.598, 3.241, 19.973], [2.561, 9.422, 18.217], [6.456, 8.066, 11.469], [2.152, 7.351, 23.907], [5.18, 3.422, 19.701], [5.651, 0.662, 22.38], [9.152, 7.35, 23.906], [3.743, 6.818, 18.454], [0.673, 6.76, 17.517], [3.9, 4.497, 21.899], [0.431, 6.415, 19.493], [7.402, 9.748, 21.895], [8.261, 4.441, 12.712], [3.9, 9.747, 21.897], [9.6, 9.238, 14.605], [2.15, 9.792, 23.855], [2.151, 0.662, 22.381], [0.402, 7.025, 22.091], [9.152, 0.662, 22.379], [5.652, 2.101, 23.905], [5.651, 4.543, 23.857], [2.196, 0.661, 20.294], [6.293, 6.557, 17.407], [7.402, 3.247, 23.481], [3.902, 1.775, 22.092], [9.151, 0.288, 20.213], [3.902, 7.024, 22.094], [7.4, 4.498, 21.897], [2.149, 4.542, 23.858], [4.594, 6.013, 16.528], [9.152, 5.912, 22.382], [7.234, 2.966, 19.977], [2.774, 3.489, 12.498], [1.816, 9.427, 14.971], [1.945, 8.342, 16.654], [3.551, 8.392, 19.597], [9.152, 4.54, 23.854], [5.818, 1.064, 20.318], [0.519, 3.025, 20.007], [5.652, 9.793, 23.854], [3.819, 4.918, 19.568], [1.325, 4.864, 16.678], [3.902, 3.247, 23.482], [3.346, 1.284, 14.789], [9.956, 3.524, 16.628], [8.118, 10.479, 16.456], [4.517, 3.716, 11.386], [2.727, 5.634, 13.741], [7.582, 2.622, 12.095], [5.597, 4.08, 16.644], [10.148, 8.955, 10.72], [0.459, 10.017, 19.406], [0.602, 2.938, 9.701], [0.376, 1.703, 18.381], [4.169, 4.703, 9.608], [0.273, 9.301, 12.826], [1.007, 2.443, 13.404], [9.418, 9.301, 9.002], [1.887, 0.365, 12.896], [9.774, 1.072, 12.642], [3.257, 4.57, 17.557], [0.582, 4.514, 18.718], [7.209, 10.096, 19.161], [7.583, 0.862, 14.046], [7.57, 3.412, 16.612], [0.047, 9.434, 17.14]]}, "structure_after_r2SCAN": {"cell_angstrom": [10.5, 10.5, 29.0], "elements": "O O O O O Si O Si O O O O Si O Si O Si O Si O O O O Si O Si Si Si O Si O O O Si O Si Si O Si Si O O Si O O Si O Si O O O O O O O Si Si O O O O Si O O O O O O Si O O Si O O O O Hf O Hf Hf Hf Hf O O O O O O O Hf O O O O O O Hf O Hf Hf O O O O O O Hf O O O O Hf O Hf O O O Hf O Hf O O O O Hf O O O O O Hf Hf Hf O O Hf Hf O O Hf O Hf Hf Hf O O O Ce Ce O O O Ce O O O Dy Dy Ce O O O O Ce O Ce O", "tags": "11101000101010011001111111101001000111111101001000110011101000000100001011211122222121222121112122121111212211212121222222112212221211111211211211111111111111111111111", "positions_angstrom": [[4.195, 2.0, 10.064], [2.487, 7.684, 9.704], [4.129, 9.388, 13.669], [7.817, 4.798, 7.859], [1.523, 7.389, 12.238], [1.522, 1.25, 6.108], [5.402, 3.393, 7.602], [4.64, 0.647, 6.24], [6.289, 9.338, 15.069], [2.52, 8.545, 5.288], [10.281, 3.907, 12.048], [1.077, 5.396, 6.589], [4.348, 0.583, 9.334], [9.558, 6.74, 7.82], [8.636, 4.002, 6.703], [9.444, 4.915, 9.815], [2.246, 6.689, 10.956], [3.071, 0.876, 5.994], [10.462, 2.067, 8.462], [7.938, 4.139, 14.46], [3.571, 6.024, 11.652], [3.896, 4.378, 14.746], [1.784, 2.725, 16.174], [7.229, 6.651, 11.28], [9.427, 0.954, 8.944], [9.739, 10.039, 15.778], [8.212, 1.144, 12.418], [1.106, 8.886, 6.006], [8.528, 6.429, 12.209], [4.436, 5.568, 5.607], [0.708, 10.421, 5.546], [1.378, 5.411, 10.411], [4.964, 9.688, 5.606], [10.241, 6.297, 6.401], [1.336, 2.779, 5.503], [6.943, 0.302, 15.244], [2.886, 10.37, 14.06], [6.496, 5.197, 11.592], [0.337, 2.142, 16.595], [6.627, 9.491, 10.63], [2.482, 6.459, 15.781], [4.98, 6.919, 14.493], [2.011, 4.146, 6.135], [5.192, 10.14, 10.349], [1.316, 8.785, 7.632], [4.153, 4.334, 8.087], [1.02, 4.597, 14.541], [5.995, 3.208, 6.078], [0.04, 7.7, 5.623], [4.352, 5.691, 7.228], [7.674, 6.746, 9.673], [5.378, 5.91, 20.083], [7.597, 3.036, 5.972], [9.241, 5.176, 5.734], [2.938, 10.247, 9.128], [0.248, 4.273, 10.526], [4.912, 8.516, 14.822], [9.753, 3.099, 7.444], [7.638, 10.454, 11.449], [5.626, 4.54, 5.213], [3.855, 8.33, 7.527], [4.02, 8.399, 5.898], [4.667, 7.1, 5.161], [5.421, 1.825, 5.474], [1.115, 1.322, 7.654], [7.317, 9.303, 9.17], [2.792, 3.655, 7.488], [5.012, 0.698, 7.824], [2.661, 8.774, 8.55], [3.067, 4.83, 5.093], [4.095, 8.467, 16.22], [8.626, 5.834, 8.789], [7.462, 4.71, 18.458], [3.816, 1.514, 17.625], [1.956, 2.113, 23.725], [6.016, 1.522, 15.795], [6.989, 6.782, 18.992], [7.316, 2.012, 18.328], [7.206, 8.511, 23.298], [1.954, 5.925, 22.203], [0.206, 8.512, 23.301], [0.206, 3.26, 23.3], [7.206, 7.038, 21.91], [8.162, 8.504, 18.767], [0.205, 9.762, 21.716], [9.076, 3.097, 20.27], [0.206, 1.789, 21.911], [5.457, 7.366, 23.724], [0.206, 4.512, 21.718], [4.045, 2.621, 16.036], [8.954, 9.805, 23.672], [10.458, 1.034, 15.452], [1.107, 8.09, 19.748], [2.186, 5.95, 20.15], [8.955, 2.113, 23.724], [5.603, 8.409, 19.435], [3.706, 8.511, 23.302], [7.205, 1.788, 21.91], [3.706, 1.624, 19.516], [5.455, 5.924, 22.202], [8.913, 6.238, 20.037], [2.443, 3.236, 19.817], [2.778, 9.278, 18.389], [6.456, 8.073, 11.43], [1.955, 7.364, 23.727], [5.036, 3.227, 19.638], [5.455, 0.675, 22.2], [8.956, 7.364, 23.726], [3.696, 6.706, 18.19], [0.659, 6.692, 17.423], [3.704, 4.51, 21.719], [0.278, 6.264, 19.349], [7.205, 9.762, 21.715], [8.281, 4.419, 12.619], [3.704, 9.761, 21.717], [9.639, 9.15, 14.476], [1.953, 9.806, 23.675], [1.955, 0.676, 22.201], [0.206, 7.039, 21.912], [8.956, 0.676, 22.199], [5.456, 2.115, 23.725], [5.455, 4.556, 23.677], [1.797, 0.838, 20.111], [6.276, 6.658, 17.189], [7.206, 3.26, 23.301], [3.706, 1.788, 21.912], [9.009, 0.392, 20.059], [3.705, 7.037, 21.914], [7.203, 4.512, 21.718], [1.953, 4.555, 23.678], [4.616, 5.966, 16.35], [8.956, 5.925, 22.202], [7.189, 3.354, 19.808], [2.693, 3.487, 12.395], [1.93, 9.417, 15.002], [2.107, 8.325, 16.71], [3.647, 8.008, 19.645], [8.955, 4.554, 23.674], [5.367, 0.617, 20.113], [0.425, 2.75, 19.794], [5.456, 9.806, 23.674], [3.719, 4.77, 19.399], [1.287, 4.85, 16.59], [3.706, 3.26, 23.302], [3.36, 1.317, 14.611], [9.893, 3.452, 16.436], [8.222, 10.536, 16.301], [4.483, 3.721, 11.393], [2.641, 5.692, 13.677], [7.674, 2.603, 11.937], [5.566, 4.071, 16.521], [10.176, 8.886, 10.588], [0.245, 9.858, 19.276], [0.613, 2.924, 9.692], [0.247, 1.577, 18.106], [4.164, 4.698, 9.605], [0.278, 9.291, 12.691], [1.035, 2.376, 13.396], [9.359, 9.335, 8.933], [1.892, 0.286, 12.836], [9.829, 1.024, 12.531], [3.219, 4.426, 17.351], [0.523, 4.393, 18.575], [7.081, 10.2, 19.083], [7.574, 0.847, 13.876], [7.545, 3.372, 16.511], [0.148, 9.4, 16.986]]}, "notes_on_the_results": {"known_limit": "Where our DFT code holds a lanthanide's 4f shell in the core, it uses pslibrary's PAW files with an added f projector. That projector was set by agreement with VASP, so a repeat in VASP isn't wholly independent. "}, "run_times": ["melt and quench of 2 cells with the learned potential PET-MAD, 64 runs (167 atoms): 2,269 to 6,037 s each on 4 vCPUs (AMD EPYC, Intel Xeon).", "r²SCAN relaxation in our DFT code, 127 runs (167 atoms): 453 to 4,989 s each on 16 vCPUs (AMD EPYC, Intel Xeon).", "HSE06 single point in our DFT code, 4 runs (167 atoms): 740 to 1,771 s each on 16 vCPUs (Intel Xeon).", "r²SCAN relaxation in our DFT code, with no result as it passed its time limit: 21,604 s on 16 vCPUs (Intel Xeon)."]}